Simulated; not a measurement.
{"formula": "Mg2HfNi9", "space_group": "R-3m", "property": "magnetocrystalline anisotropy and orbital moments", "method": {"name": "r²SCAN with spin–orbit coupling, in the projected form, by second variation, summed by tetrahedra, without the spins' canting", "program": "dft", "known_error": "On 20 ferromagnetic metals in our tests, given their measured structures and orders, it had the measured easy direction for 16 and the anisotropy constant within a factor of two for 10, but another order can reverse its sign. r²SCAN has no unique form for spins that can tilt. On 60 random magnets with small cells, in the DFT code but with smearing, older PAW data and coarser k-meshes, the spin–orbit part in its multicollinear form, which we trust less, differed from the projected form's by a median of 21%, and had the other sign for 6."}, "notes": ["With so heavy an element, second variation can be a third off a self-consistent result.", "The anisotropy is for 0 K, and includes the dipolar energy. We haven't tested the orbital moments against measurements.", "An element's sites are numbered as they come in the structure."], "caution": "The crystal's structure or ground state is in some doubt; see the notes after the results.", "structure": {"cell": {"a": 4.722, "c": 23.373}, "sites": [["Mg", "6c", 0, 0, 0.1428], ["Hf", "3a", 0, 0, 0], ["Ni", "3b", 0, 0, 0.5], ["Ni", "6c", 0, 0, 0.334], ["Ni", "18h", 0.1655, 0.8345, 0.25]], "relaxed_in": "r²SCAN", "starting_structure": "a calculated one from the Alexandria database"}, "values": {"anisotropy_constant_MJ_per_m3": -0.41, "anisotropy_energy_meV_per_magnetic_atom": -0.042, "easy_plane_at_right_angles_to": "c", "direction_is_clear_of_the_k_point_error": true, "field_that_turns_it_out_of_the_plane_T": 4.6, "spin_magnetisation_T": 0.22, "orbital_moments_μB": {"spins along c": {"Hf": -0.002, "Ni1": 0.014, "Ni2": 0.017, "Ni3": 0.029}, "spins along a": {"Hf": -0.007, "Ni1": 0.021, "Ni2": 0.021, "Ni3": 0.029}}}, "ground_state": {"method": "r²SCAN", "program": "dft", "energy_above_hull_meV_per_atom": 31, "magnetic_order": "ferromagnetic"}, "notes_on_the_results": {"notes": ["Spin–orbit coupling is added to the collinear state by second variation. In r²SCAN the spin moments within atomic spheres are Hf −0.06, Ni1 0.29, Ni2 0.32, Ni3 0.40 μB.", "The spins lie in the plane at right angles to c. Along c they cost 0.042 meV per magnetic atom more, so K = −0.41 MJ/m³, to within about 0.06 from the k-points and how they are summed.", "In meV per magnetic atom, the energy along a less that along c is made of −0.0307 from spin–orbit coupling in second variation with smearing, −0.0116 from removing the smearing and +0.0001 from the dipolar fields between the atoms (without a sample's shape). Half the change in each element's spin–orbit energy is Mg +0.0000, Hf +0.0025, Ni −0.0323. That splits what two elements cause together equally between them, and would add up to the first part if second order were exact.", "Orbital moments are means over a site's atoms, projected on orthogonalised (Löwdin) atomic orbitals, in second variation, and positive where parallel to the atom's spin.", "As a magnet it has no easy axis, and so no magnetic hardness.", "The dipolar part is summed over the spin density of the run without spin–orbit coupling. It leaves out each atom's field on itself, taking an atom to be all the points that lie nearest to it.", "In its projected form, r²SCAN sees the spin density only along the direction that is being tested, so a tilt of the spins away from that direction has no exchange field. Symmetry lets the spins cant when they lie along some of these directions. The projected form leaves out the energy of that canting, which can exceed the whole anisotropy, and reverse its sign.", "The finest k-mesh has 6,912 points. The directions' energies are summed on it by tetrahedra, which have no smearing but converge more slowly with the k-mesh. The density, the spin and orbital moments and the elements' shares have a Gaussian smearing of 0.1 eV. The PAW data and the cutoff, of 528 eV, are the defaults of the DFT code.", "The remaining notes are on the crystal's structure and ground state.", "DFT often gives a metal weak moments that the real one lacks, so this one's may not be real."]}, "run_times": {"this_property": ["r²SCAN single point (12 atoms, 256 k-points, spin-polarised): 58 s on 4 vCPUs (Intel Xeon).", "NumPy and SciPy, dipolar sum over the spin density: 12 s on 4 vCPUs (Intel Xeon).", "r²SCAN single point with force-theorem magnetic anisotropy, continued from the converged state, 2 runs (12 atoms, 256 k-points, spin-polarised): 7.8 min (2,048-point k-mesh for the non-self-consistent bands) and 19 min (6,912-point k-mesh for the non-self-consistent bands) on 4 vCPUs (Intel Xeon).", "Together these used 1.9 vCPU-hours."]}}